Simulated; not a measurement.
{"step": "Si2H6* + Cl* → SiH3SiH2* + HCl*", "face": "TiSi(210)", "about": "Part of a network of reactions for the thermal atomic layer deposition of TiSi on itself. The slab was cut from the crystal at rev-vdW-DF2's lattice (a = 6.520, b = 3.632, c = 4.994 Å), and is 8.2 Å thick, with its lowest 56% of atoms held and Si outermost. In rev-vdW-DF2 it had the lowest surface energy of 38 endings of 9 low-index faces that aren't polar, each in its smallest cell, at chemical potentials midway between those of the film's equilibria with its two neighbouring solids. In rev-vdW-DF2's tests of this slab with Cl, CO and an adatom, a finer k-mesh than the energies' moved an energy of adsorption by up to 0.005 eV (0.3%), a wider cell (where the site was the same) by 0.006 eV (0.4%), and more held layers by 0.03 eV (1.6%), where the percentages are of those energies' mean size.", "method": "Plane-wave PAW DFT in our DFT code. rev-vdW-DF2 made the structures and vibrations, from starts that learned potentials proposed, and r²SCAN+rVV10, optB88-vdW and RPBE are single points on those structures. optB88-vdW is close kin to rev-vdW-DF2, so their agreement shows little, and RPBE has no dispersion, so it binds large fragments too weakly. A star marks what is adsorbed. Each fragment is alone in its cell on a clean face, where a film that grows is crowded and rough. Energies are electronic, with no zero-point energy unless they say so. The slab is Ti32Si32, with its lowest 36 atoms held, in a cell of 0.97 nm² by 25 Å, with a dipole correction. Its k-mesh is 2×2 shifted for structures and 3×3 shifted for energies, which are extrapolated from a Gaussian smearing of 0.2 eV. Each energy had a search for lower electronic states. rev-vdW-DF2's also tested for a magnet, and the other methods have spin only where it found one. Wavenumbers are with the slab held still, so by the reduced mass the stretch of a bond to one of its atoms is too low, by up to about half where that atom is much the lighter. Reactants and products are each at their lowest found, and apart, from runs that aren't among those timed here. For a metal complex that any cycle doses, a whole silane, H2, O2, O3 and N2O, that is only among the forms in which it lands from the gas. Atoms count as bonded within 1.22 times the sum of their covalent radii plus 0.1 Å, and hollows of different stacking aren't told apart.", "search": "The learned potential PET-MAD began 36 scans and 80 guesses with the bonds half made, and refined the lowest, which it also tried at 24 other places. Another learned potential climbed from 32 copies of the lowest tops. A second search began from a low pose of Si2H6* that DFT had relaxed. DFT tried 4 of the lowest paths, and a lower one may exist. Moves between sites and conformers are taken to be faster than the step. One calculator jumped between all these structures, which is the likely cause of any warning on its trajectory's energy.", "known_errors": ["Against 15 barriers of small molecules on Ru, Rh, Ir and NiAl, derived from measurements (three are those of functionals that match molecular beams, one of them RPBE), the mean absolute error was 0.41 eV (46% of the mean size) in rev-vdW-DF2, 0.50 (55%) in r²SCAN+rVV10, 0.35 (39%) in optB88-vdW and 0.16 (18%) in RPBE. On average rev-vdW-DF2 put the 7 from the gas 0.56 eV (77%) too low, the 5 splittings on the surface 0.29 eV (31%) too low and the 3 recombinations 0.28 eV (22%) too high. In rev-vdW-DF2, 29 differences between them of over 0.2 eV (0.87 on average) were 58% off, and 86% had the right sign. So rev-vdW-DF2 missed our pass mark (0.2 eV and 25%, with differences under 50% off and 85% right in sign). RPBE met it. Trends between faces are barely tested. No measured case had a halogen, a precursor or a large ligand, or was on Mo or a silicide.", "A random 162 steps were searched again on PET-MAD alone, about three times as hard and from another seed. In rev-vdW-DF2 its top was over 0.1 eV lower (about 14% of a typical barrier) in 24, and that much higher in 11. Only 10 of the lower ones were converged saddles that lead to the products, and those were at most 0.5 eV lower.", "As a test of the program alone, VASP made r²SCAN+rVV10 single points on the same structures for 1099 steps of smaller fragments without spin. Its barriers differed from our DFT code's by a mean 0.004 eV (0.6% of their mean size), and by at most 0.03."], "outcome": "On the lowest proposed path DFT couldn't converge this step's saddle, so the barrier is only an estimate, which may be too high or too low. The top is no stationary point: DFT relaxed it with its reacting coordinates held where PET-MAD's path was highest, and with springs on any other bond within the adsorbate that was about to part. ", "in_rev-vdW-DF2": {"apart": {"Si2H6*": "Si to 1 Si and 2 Ti; H to 1 Ti (×2); Si to 2 Ti", "Cl*": "Cl to 1 Ti", "HCl*": "Cl to 1 Ti", "SiH3SiH2*": "Si to 1 Si and 2 Ti (×2); H to 1 Ti (×2)"}, "at_the_top": {"bonds_to_the_slab_Å": {"Si1–Ti(s)": [2.62, 2.77], "Si1–Si(s)": [2.8], "H2–Ti(s)": [1.88], "Si5–Si(s)": [2.42], "Si5–Ti(s)": [2.57, 2.6], "H6–Ti(s)": [1.92], "Cl9–Ti(s)": [2.58]}, "own_bonds_Å": {"Si1–H2": 1.6, "Si1–H3": 1.51, "Si1–H4": 1.5, "Si1–Si5": 2.76, "Si5–H6": 1.61, "Si5–H7": 1.5, "H8–Cl9": 1.46}, "bader_charge_e": -0.99, "bader_charges_e": {"Si1": 1.56, "H2": -0.64, "H3": -0.63, "H4": -0.64, "Si5": 0.85, "H6": -0.64, "H7": -0.6, "H8": 0.19, "Cl9": -0.44}, "work_function_eV": {"clean": 4.59, "with_it": 4.73}, "d_band_centre_of_the_bonded_atoms_when_clean_eV": 1.02, "largest_move_of_a_slab_atom_Å": 0.16, "wavenumbers_cm-1": "96i 94 117 131 173 188 217 257 283 367 411 487 495 532 571 675 685 779 892 926 1283 1304 1506 1567 2042 2097 2111"}}, "notes": ["Another path has a saddle in rev-vdW-DF2, at +0.92 eV from this top."], "run_times": ["a search for a fragment's poses with the learned potential PET-MAD (72 atoms): 261 s on 16 vCPUs (Intel Xeon).", "a search for a step's saddles with the learned potential PET-MAD, 2 runs (73 atoms): 3,958 to 4,582 s each on 16 vCPUs (Intel Xeon).", "rev-vdW-DF2 search for a saddle and its ends in our DFT code, with the learned potential PET-MAD choosing the steps, 3 runs (73 atoms): 503 to 1,895 s each on 16 vCPUs (Intel Xeon).", "rev-vdW-DF2 relaxation of a slab in our DFT code (64 atoms): 52 s on 16 vCPUs (Intel Xeon).", "rev-vdW-DF2 single point on a slab in our DFT code, with a search for lower electronic states, 3 runs (64 to 73 atoms): 60 to 293 s each on 16 vCPUs (AMD EPYC, Intel Xeon).", "r²SCAN+rVV10 single point on a slab in our DFT code, with a search for lower electronic states, 2 runs (64 to 73 atoms): 226 to 346 s each on 16 vCPUs (AMD EPYC, Intel Xeon).", "optB88-vdW single point on a slab in our DFT code, with a search for lower electronic states, 2 runs (64 to 73 atoms): 72 to 110 s each on 16 vCPUs (Intel Xeon).", "RPBE single point on a slab in our DFT code, with a search for lower electronic states, 2 runs (64 to 73 atoms): 32 to 36 s each on 16 vCPUs (AMD EPYC, Intel Xeon).", "searches for saddles and their ends with a learned potential, and not DFT (73 atoms): 30 s on one shared H100.", "rev-vdW-DF2 force constants of an adsorbate by finite differences in our DFT code, 2 runs (73 atoms): 250 to 533 s each on 16 vCPUs (AMD EPYC, Intel Xeon)."]}